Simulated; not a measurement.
{"material": "TaNi₂ on AlN(10-10)", "family": "contacts to nitride semiconductors", "design": {"semiconductor": "AlN", "face": "(10-10)", "contact": "TaNi2"}, "name": "TaNi₂ on AlN(10-10)", "semiconductor": "AlN", "semiconductor_face": "(10-10)", "contact": "TaNi2", "contact_structure": "relaxed from COD 1522278", "contact_space_group": "I4/mmm", "spin": "none, so any magnetic order is left out", "terminating_element": null, "segregated_element": null, "method": "Periodic cells of alternating semiconductor and contact, each with two interfaces and its own orientation of the contact, which takes the strain. The learned potential PET-MAD chose each cell's endings and arrangement. Our DFT code then relaxed all but the semiconductor's middle in r²SCAN (PAW, 480 eV). A barrier joins r²SCAN's Fermi level to the bulk's HSE06 band edges through the electrostatic potential in that middle, with spin–orbit coupling in the valence edge. It and the interface energy are means of the cell's two interfaces. The interface energy is against the bulk semiconductor and the strained contact, whose strain energy is the learned potential's, at the chemical potentials given, which are in the middle of any range that is left free, and against the pure element for any added atoms. That with no reservoir has each cell at the potentials that favour it least, of those that the two crystals allow. A relaxation has settled once its forces are under 0.12 eV/Å and the next step promises under 0.03 eV, or once they are under 0.35 eV/Å and two steps have gained under 0.03 eV.", "check_against_measurements": {"summary": "This method failed its comparison with measurements on such contacts. Against published electron barriers of 13 contacts on GaN and AlN, it was 1.16 eV off (root mean square), though studies of n-type and p-type layers differ by more than that among themselves. Within one study, the difference between two contacts was 1.00 eV off, which is worse than the 0.42 eV of predicting none. AlGaN₂, BN, most compounds and interface energies are unchecked. That comparison came before the search was made to favour stoichiometric faces, and a rerun of most of its cases was still worse than predicting none. The calculated gaps of GaN and AlN are 3.15 and 5.61 eV, against a measured 3.43 (Liu et al., MRS Proceedings) and 6.02 (Physical Review B 82, 075208, 2010). So these values are this method's, and aren't known to be a real contact's.", "properties": {}}, "notes": ["every interface is clean and at 0 K; the search lets the outer 3 to 4 Å of each crystal mix, which for a reactive metal can take up most or all of the contact, as that may be only 11 Å thick", "the search is short and can miss the lowest arrangement, and the barriers have no image lowering or band bending", "the k-mesh is shifted to leave out the zone's centre, so states at a band's very edge aren't sampled; a negative barrier means that the Fermi level lies in the band, and its size is rough", "VASP supplied the band edges' small steps from the k-mesh to the true extrema, and the spin–orbit shift", "in choosing the cells, any more or less N than a stoichiometric face has was priced at whichever end of the semiconductor's range of chemical potentials favours it least"], "electron_barrier_eV": 2.99, "hole_barrier_eV": 2.62, "hse06_band_gap_eV": 5.61, "interface_energy_J_per_m2": 2.66, "interface_energy_with_no_reservoir_J_per_m2": 2.75, "values_are": "means over the cells", "cells_without_a_result": 0, "barrier_standard_error_eV": 0.16, "barrier_standard_error_is": "from the 0.27 eV by which such a contact's cells usually scatter", "chemical_potentials_against_the_elements_eV": {"Al": -1.63, "N": -1.63, "Ta": -0.48, "Ni": -0.24}, "cells": [{"contact_face": "(103)", "contact_strains_percent": [5.4, 1.3], "area_angstrom2": 61.8, "formula": "Al72N72Ni44Ta19", "electron_barrier_eV": 2.77, "hole_barrier_eV": 2.84, "interface_energy_J_per_m2": 2.61, "rough_electron_barriers_at_the_semiconductors_upper_and_lower_faces_from_the_field_in_its_middle_eV": [2.57, 2.97], "k_mesh": [4, 4, 1], "largest_force_eV_per_angstrom": 0.106, "relaxation_settled": true, "thickest_mixed_layer_angstrom": 0.0, "contact_atoms": 63, "contact_atoms_over_3.6_angstrom_from_the_semiconductors": 45, "structure_from_the_learned_potential": {"lattice_angstrom": [[6.212, 4.974, 0.0], [-6.212, 4.974, 0.0], [-4.857, -0.532, 37.902]], "species": ["Ni", "Ni", "Ni", "Ni", "Ni", "Ni", "Ta", "Ta", "Ta", "Ni", "Ni", "Ni", "Ni", "Ta", "Ta", "Ni", "Ni", "Ni", "Al", "N", "Al", "N", "Al", "N", "Al", "N", "N", "N", "Al", "Al", "Al", "N", "Al", "N", "Al", "N", "N", "Al", "N", "Al", "N", "Al", "N", "N", "N", "N", "Al", "Al", "Al", "Al", "Al", "N", "Al", "N", "Al", "N", "Al", "N", "Al", "N", "Al", "N", "Al", "N", "Al", "N", "Al", "N", "Al", "N", "Al", "N", "Al", "N", "Al", "N", "Al", "N", "Al", "N", "Al", "N", "Al", "N", "Al", "N", "Al", "N", "Al", "N", "Al", "N", "Al", "N", "Al", "N", "Al", "N", "Al", "N", "Al", "N", "Al", "N", "Al", "N", "Al", "N", "Al", "N", "Al", "N", "Al", "N", "Al", "N", "Al", "N", "Al", "N", "Al", "N", "Al", "N", "Al", "N", "Al", "N", "Al", "N", "Al", "Al", "Al", "Al", "N", "N", "N", "N", "N", "Al", "Al", "N", "Al", "Al", "N", "N", "Al", "Al", "N", "N", "N", "N", "Al", "Al", "Al", "Al", "N", "N", "Al", "Al", "N", "N", "Ta", "Ta", "Ni", "Ni", "Ni", "Ni", "Ni", "Ni", "Ni", "Ni", "Ta", "Ni", "Ni", "Ni", "Ni", "Ta", "Ta", "Ni", "Ni", "Ni", "Ni", "Ta", "Ta", "Ta", "Ni", "Ni", "Ni", "Ni", "Ni", "Ni", "Ta", "Ta", "Ta", "Ni", "Ni", "Ni", "Ni", "Ni", "Ni", "Ta", "Ta", "Ta", "Ni", "Ni", "Ni"], "cartesian_positions_angstrom": [[0.482, 8.269, -15.428], [0.421, 1.773, -15.3], [4.505, 4.727, -15.228], [-1.765, 3.323, -15.164], [0.15, 5.204, -15.03], [-1.924, 6.997, -15.067], [2.201, 3.535, -15.038], [2.382, 6.672, -15.086], [-3.816, 4.983, -14.992], [0.132, 0.08, -13.675], [-1.608, 5.257, -13.398], [-4.066, 6.644, -13.25], [4.124, 6.011, -13.284], [-0.14, 7.452, -13.205], [-0.267, 2.968, -13.172], [1.667, 5.441, -13.12], [3.722, 3.518, -13.054], [-2.961, 3.213, -13.033], [-0.007, 9.962, -11.292], [3.119, 3.116, -11.204], [-3.083, 5.007, -11.223], [-0.011, 8.021, -11.231], [-0.073, 5.038, -11.198], [-0.018, 3.123, -11.173], [3.148, 4.996, -11.143], [-3.113, 3.136, -11.128], [-4.674, 5.584, -10.366], [1.539, 5.584, -10.358], [1.566, 2.502, -10.35], [1.56, 7.48, -10.327], [-1.575, 7.477, -10.296], [4.7, 5.584, -10.294], [-1.577, 2.498, -10.288], [-1.577, 5.604, -10.262], [-4.662, 4.987, -8.532], [1.556, 3.082, -8.552], [1.545, 8.06, -8.538], [1.547, 4.974, -8.514], [-1.552, 8.065, -8.517], [4.674, 4.982, -8.49], [-1.553, 3.082, -8.508], [-1.561, 4.976, -8.481], [3.101, 5.572, -7.637], [0.003, 5.571, -7.626], [0.01, 0.601, -7.623], [-3.118, 5.574, -7.624], [0.007, 2.497, -7.62], [-3.11, 7.472, -7.62], [0.002, 7.472, -7.617], [3.097, 7.473, -7.618], [0.002, 4.986, -5.819], [0.002, 3.088, -5.836], [-3.11, 4.987, -5.821], [-3.108, 3.087, -5.835], [3.105, 4.987, -5.824], [3.105, 3.089, -5.837], [0.004, 0.013, -5.821], [0.0, 8.061, -5.834], [-1.553, 2.501, -4.931], [4.659, 5.576, -4.931], [1.553, 7.475, -4.931], [1.553, 5.576, -4.931], [1.553, 2.501, -4.931], [-4.659, 5.576, -4.931], [-1.553, 7.475, -4.931], [-1.553, 5.576, -4.931], [1.553, 4.988, -3.138], [1.553, 3.089, -3.138], [-1.553, 4.988, -3.138], [-1.553, 3.089, -3.138], [4.659, 4.988, -3.138], [-1.553, 8.062, -3.138], [-4.659, 4.988, -3.138], [1.553, 8.062, -3.138], [0.0, 2.501, -2.242], [0.0, 0.602, -2.242], [-3.106, 2.501, -2.242], [3.106, 5.576, -2.242], [3.106, 2.501, -2.242], [-3.106, 5.576, -2.242], [0.0, 7.475, -2.242], [0.0, 5.576, -2.242], [3.106, 4.988, -0.448], [3.106, 3.089, -0.448], [0.0, 4.988, -0.448], [0.0, 3.089, -0.448], [0.0, 0.014, -0.448], [0.0, 8.062, -0.448], [-3.106, 4.988, -0.448], [-3.106, 3.089, -0.448], [1.553, 2.501, 0.448], [-4.659, 5.576, 0.448], [-1.553, 2.501, 0.448], [4.659, 5.576, 0.448], [-1.553, 7.475, 0.448], [-1.553, 5.576, 0.448], [1.553, 7.475, 0.448], [1.553, 5.576, 0.448], [4.659, 4.988, 2.242], [-1.553, 8.062, 2.242], [1.553, 4.988, 2.242], [1.553, 3.089, 2.242], [-4.659, 4.988, 2.242], [1.553, 8.062, 2.242], [-1.553, 4.988, 2.242], [-1.553, 3.089, 2.242], [3.106, 2.501, 3.138], [-3.106, 5.576, 3.138], [0.0, 2.501, 3.138], [0.0, 0.602, 3.138], [0.0, 7.475, 3.138], [0.0, 5.576, 3.138], [-3.106, 2.501, 3.138], [3.106, 5.576, 3.138], [0.0, 0.014, 4.931], [0.0, 8.062, 4.931], [3.106, 4.988, 4.931], [3.106, 3.089, 4.931], [-3.106, 4.988, 4.931], [-3.106, 3.089, 4.931], [0.0, 4.988, 4.931], [0.0, 3.089, 4.931], [-1.547, 7.472, 5.817], [-1.55, 5.575, 5.844], [1.55, 2.499, 5.816], [-4.663, 5.575, 5.846], [1.551, 7.475, 5.817], [1.545, 5.575, 5.838], [-1.552, 2.502, 5.815], [4.665, 5.575, 5.836], [4.683, 4.981, 7.614], [1.528, 4.984, 7.617], [-1.538, 4.989, 7.631], [-4.675, 4.988, 7.633], [-1.549, 3.093, 7.614], [1.551, 8.066, 7.617], [-1.533, 8.056, 7.626], [1.544, 3.082, 7.626], [3.107, 5.591, 8.459], [-3.097, 7.467, 8.464], [3.107, 7.477, 8.472], [-3.107, 5.574, 8.525], [-0.017, 2.49, 8.506], [0.023, 7.469, 8.522], [-0.006, 0.59, 8.604], [-0.003, 5.568, 8.602], [3.107, 5.048, 10.198], [-3.116, 4.916, 10.267], [3.132, 3.14, 10.259], [-3.103, 3.051, 10.287], [-0.032, 3.079, 10.312], [0.057, 8.056, 10.337], [-0.011, 4.971, 10.429], [-0.001, 9.955, 10.441], [1.557, 2.518, 11.086], [-1.512, 7.489, 11.154], [-4.573, 5.592, 11.276], [1.618, 5.528, 11.26], [1.602, 7.473, 11.288], [-1.575, 2.529, 11.273], [4.575, 5.543, 11.31], [-1.659, 5.544, 11.305], [3.137, 4.538, 12.907], [-3.087, 6.057, 13.004], [-1.226, 4.39, 13.096], [-5.219, 4.59, 13.118], [0.943, 5.948, 13.167], [-1.198, 1.243, 13.249], [0.852, 2.9, 13.332], [-3.228, 2.844, 13.402], [-1.278, 7.824, 13.43], [2.88, 2.865, 14.967], [0.868, 7.775, 14.91], [2.877, 5.951, 14.958], [-1.264, 2.889, 15.029], [-1.251, 6.077, 15.029], [-3.397, 4.634, 15.033], [0.752, 1.176, 15.069], [0.767, 4.51, 15.131], [4.979, 4.53, 15.045], [0.443, 6.306, 17.001], [0.543, 9.322, 16.905], [0.392, 2.811, 17.034], [4.604, 6.088, 16.942], [-1.613, 4.526, 16.973], [-1.615, 7.834, 16.944], [-3.699, 6.19, 16.986], [2.471, 4.518, 17.044], [2.662, 7.757, 16.847], [-1.935, 6.142, 18.912], [4.2, 4.596, 18.981], [-1.843, 2.777, 18.823], [2.205, 6.252, 18.932], [-3.976, 4.427, 18.858], [2.25, 2.821, 18.926], [0.233, 1.051, 18.831], [0.212, 4.546, 18.85], [0.025, 7.904, 19.009], [-4.197, 6.002, 20.77], [1.972, 4.528, 20.783], [1.772, 7.99, 20.926], [-0.142, 6.11, 20.842], [-0.21, 9.58, 20.917], [-0.139, 2.786, 20.723], [3.88, 6.288, 20.952], [-2.159, 4.412, 20.799], [-2.187, 7.808, 20.855]]}, "structure_relaxed_in_r2scan": {"lattice_angstrom": [[6.212, 4.974, 0.0], [-6.212, 4.974, 0.0], [-4.835, -0.523, 37.868]], "species": ["Ni", "Ni", "Ni", "Ni", "Ni", "Ni", "Ta", "Ta", "Ta", "Ni", "Ni", "Ni", "Ni", "Ta", "Ta", "Ni", "Ni", "Ni", "Al", "N", "Al", "N", "Al", "N", "Al", "N", "N", "N", "Al", "Al", "Al", "N", "Al", "N", "Al", "N", "N", "Al", "N", "Al", "N", "Al", "N", "N", "N", "N", "Al", "Al", "Al", "Al", "Al", "N", "Al", "N", "Al", "N", "Al", "N", "Al", "N", "Al", "N", "Al", "N", "Al", "N", "Al", "N", "Al", "N", "Al", "N", "Al", "N", "Al", "N", "Al", "N", "Al", "N", "Al", "N", "Al", "N", "Al", "N", "Al", "N", "Al", "N", "Al", "N", "Al", "N", "Al", "N", "Al", "N", "Al", "N", "Al", "N", "Al", "N", "Al", "N", "Al", "N", "Al", "N", "Al", "N", "Al", "N", "Al", "N", "Al", "N", "Al", "N", "Al", "N", "Al", "N", "Al", "N", "Al", "N", "Al", "N", "Al", "Al", "Al", "Al", "N", "N", "N", "N", "N", "Al", "Al", "N", "Al", "Al", "N", "N", "Al", "Al", "N", "N", "N", "N", "Al", "Al", "Al", "Al", "N", "N", "Al", "Al", "N", "N", "Ta", "Ta", "Ni", "Ni", "Ni", "Ni", "Ni", "Ni", "Ni", "Ni", "Ta", "Ni", "Ni", "Ni", "Ni", "Ta", "Ta", "Ni", "Ni", "Ni", "Ni", "Ta", "Ta", "Ta", "Ni", "Ni", "Ni", "Ni", "Ni", "Ni", "Ta", "Ta", "Ta", "Ni", "Ni", "Ni", "Ni", "Ni", "Ni", "Ta", "Ta", "Ta", "Ni", "Ni", "Ni"], "cartesian_positions_angstrom": [[0.45, 8.246, -15.415], [0.391, 1.812, -15.303], [4.484, 4.738, -15.23], [-1.773, 3.313, -15.16], [0.129, 5.243, -15.063], [-1.958, 6.967, -15.072], [2.178, 3.51, -15.069], [2.36, 6.698, -15.08], [-3.85, 4.971, -15.006], [0.121, 0.079, -13.699], [-1.56, 5.27, -13.391], [-4.048, 6.593, -13.264], [4.118, 6.032, -13.298], [-0.202, 7.505, -13.202], [-0.304, 2.959, -13.18], [1.67, 5.374, -13.164], [3.684, 3.497, -13.056], [-2.972, 3.237, -13.019], [-0.005, 9.98, -11.323], [3.129, 3.148, -11.164], [-3.073, 5.034, -11.239], [-0.009, 8.02, -11.218], [-0.073, 5.061, -11.209], [-0.011, 3.14, -11.18], [3.152, 5.021, -11.173], [-3.108, 3.164, -11.104], [-4.671, 5.597, -10.356], [1.541, 5.594, -10.342], [1.572, 2.516, -10.361], [1.564, 7.486, -10.34], [-1.572, 7.487, -10.294], [4.704, 5.596, -10.284], [-1.571, 2.507, -10.304], [-1.569, 5.616, -10.239], [-4.66, 4.992, -8.55], [1.555, 3.087, -8.538], [1.546, 8.064, -8.529], [1.55, 4.98, -8.531], [-1.548, 8.074, -8.5], [4.674, 4.992, -8.506], [-1.548, 3.088, -8.501], [-1.56, 4.981, -8.488], [3.102, 5.577, -7.63], [0.007, 5.575, -7.617], [0.013, 0.604, -7.618], [-3.118, 5.577, -7.617], [0.009, 2.5, -7.627], [-3.109, 7.477, -7.627], [0.004, 7.475, -7.622], [3.1, 7.478, -7.628], [0.003, 4.986, -5.828], [0.002, 3.089, -5.826], [-3.111, 4.987, -5.83], [-3.108, 3.088, -5.826], [3.105, 4.989, -5.835], [3.104, 3.09, -5.827], [0.004, 0.014, -5.831], [0.001, 8.062, -5.823], [-1.553, 2.501, -4.931], [4.659, 5.576, -4.931], [1.553, 7.475, -4.931], [1.553, 5.576, -4.931], [1.553, 2.501, -4.931], [-4.659, 5.576, -4.931], [-1.553, 7.475, -4.931], [-1.553, 5.576, -4.931], [1.553, 4.988, -3.138], [1.553, 3.089, -3.138], [-1.553, 4.988, -3.138], [-1.553, 3.089, -3.138], [4.659, 4.988, -3.138], [-1.553, 8.062, -3.138], [-4.659, 4.988, -3.138], [1.553, 8.062, -3.138], [0.0, 2.501, -2.242], [0.0, 0.602, -2.242], [-3.106, 2.501, -2.242], [3.106, 5.576, -2.242], [3.106, 2.501, -2.242], [-3.106, 5.576, -2.242], [0.0, 7.475, -2.242], [0.0, 5.576, -2.242], [3.106, 4.988, -0.448], [3.106, 3.089, -0.448], [0.0, 4.988, -0.448], [0.0, 3.089, -0.448], [0.0, 0.014, -0.448], [0.0, 8.062, -0.448], [-3.106, 4.988, -0.448], [-3.106, 3.089, -0.448], [1.553, 2.501, 0.448], [-4.659, 5.576, 0.448], [-1.553, 2.501, 0.448], [4.659, 5.576, 0.448], [-1.553, 7.475, 0.448], [-1.553, 5.576, 0.448], [1.553, 7.475, 0.448], [1.553, 5.576, 0.448], [4.659, 4.988, 2.242], [-1.553, 8.062, 2.242], [1.553, 4.988, 2.242], [1.553, 3.089, 2.242], [-4.659, 4.988, 2.242], [1.553, 8.062, 2.242], [-1.553, 4.988, 2.242], [-1.553, 3.089, 2.242], [3.106, 2.501, 3.138], [-3.106, 5.576, 3.138], [0.0, 2.501, 3.138], [0.0, 0.602, 3.138], [0.0, 7.475, 3.138], [0.0, 5.576, 3.138], [-3.106, 2.501, 3.138], [3.106, 5.576, 3.138], [0.0, 0.014, 4.931], [0.0, 8.062, 4.931], [3.106, 4.988, 4.931], [3.106, 3.089, 4.931], [-3.106, 4.988, 4.931], [-3.106, 3.089, 4.931], [0.0, 4.988, 4.931], [0.0, 3.089, 4.931], [-1.549, 7.473, 5.829], [-1.55, 5.576, 5.833], [1.55, 2.5, 5.827], [-4.664, 5.575, 5.837], [1.55, 7.475, 5.826], [1.546, 5.574, 5.831], [-1.552, 2.5, 5.823], [4.665, 5.574, 5.83], [4.677, 4.982, 7.628], [1.526, 4.985, 7.63], [-1.544, 4.991, 7.635], [-4.678, 4.988, 7.64], [-1.554, 3.093, 7.606], [1.547, 8.066, 7.611], [-1.539, 8.058, 7.623], [1.542, 3.084, 7.62], [3.105, 5.589, 8.461], [-3.102, 7.472, 8.492], [3.103, 7.478, 8.489], [-3.11, 5.577, 8.512], [-0.021, 2.492, 8.514], [0.019, 7.475, 8.54], [-0.008, 0.593, 8.589], [-0.009, 5.573, 8.579], [3.095, 5.048, 10.223], [-3.119, 4.929, 10.279], [3.122, 3.137, 10.266], [-3.109, 3.067, 10.27], [-0.042, 3.087, 10.289], [0.055, 8.069, 10.328], [-0.023, 4.981, 10.432], [-0.006, 9.968, 10.458], [1.534, 2.53, 11.111], [-1.501, 7.497, 11.197], [-4.575, 5.604, 11.269], [1.598, 5.548, 11.228], [1.609, 7.486, 11.313], [-1.588, 2.556, 11.293], [4.568, 5.557, 11.302], [-1.658, 5.547, 11.282], [3.203, 4.558, 12.964], [-3.089, 6.05, 13.037], [-1.232, 4.416, 13.113], [-5.193, 4.562, 13.119], [1.019, 5.942, 13.167], [-1.167, 1.262, 13.241], [0.863, 2.937, 13.345], [-3.193, 2.84, 13.41], [-1.292, 7.806, 13.473], [2.844, 2.894, 14.996], [0.882, 7.775, 14.896], [2.885, 5.977, 14.991], [-1.184, 2.903, 14.992], [-1.334, 6.063, 15.082], [-3.397, 4.599, 15.042], [0.772, 1.162, 15.071], [0.772, 4.565, 15.146], [4.963, 4.567, 15.046], [0.446, 6.296, 17.003], [0.547, 9.33, 16.899], [0.469, 2.807, 16.99], [4.619, 6.117, 16.953], [-1.608, 4.503, 16.983], [-1.59, 7.841, 16.935], [-3.633, 6.192, 16.944], [2.516, 4.525, 17.02], [2.635, 7.755, 16.861], [-1.916, 6.146, 18.898], [4.238, 4.575, 18.947], [-1.88, 2.788, 18.857], [2.211, 6.217, 18.906], [-3.977, 4.452, 18.83], [2.27, 2.835, 18.898], [0.219, 1.083, 18.821], [0.217, 4.514, 18.831], [0.066, 7.882, 18.966], [-4.197, 6.046, 20.725], [1.948, 4.531, 20.802], [1.816, 7.983, 20.866], [-0.137, 6.112, 20.806], [-0.188, 9.567, 20.866], [-0.148, 2.792, 20.705], [3.905, 6.212, 20.917], [-2.174, 4.474, 20.816], [-2.165, 7.829, 20.822]]}}, {"contact_face": "(112)", "contact_strains_percent": [4.9, -1.9], "area_angstrom2": 61.8, "formula": "Al72N72Ni42Ta20", "electron_barrier_eV": 2.97, "hole_barrier_eV": 2.63, "interface_energy_J_per_m2": 2.64, "rough_electron_barriers_at_the_semiconductors_upper_and_lower_faces_from_the_field_in_its_middle_eV": [3.07, 2.88], "k_mesh": [4, 4, 1], "largest_force_eV_per_angstrom": 0.087, "relaxation_settled": true, "thickest_mixed_layer_angstrom": 0.0, "contact_atoms": 62, "contact_atoms_over_3.6_angstrom_from_the_semiconductors": 43, "structure_from_the_learned_potential": {"lattice_angstrom": [[-6.212, 0.0, 0.0], [-3.106, -9.947, 0.0], [-0.738, -0.04, 37.801]], "species": ["Ta", "Ta", "Ta", "Ni", "Ni", "Ni", "Ni", "Ni", "Ni", "Ta", "Ta", "Ni", "Ta", "Ni", "Ni", "Ni", "Ni", "N", "Al", "N", "N", "Al", "Al", "Al", "N", "Al", "Al", "N", "N", "Al", "Al", "N", "N", "N", "N", "N", "Al", "Al", "N", "Al", "Al", "N", "N", "Al", "N", "Al", "Al", "N", "Al", "Al", "N", "Al", "N", "Al", "N", "Al", "N", "Al", "N", "Al", "N", "Al", "N", "Al", "N", "Al", "N", "Al", "N", "Al", "N", "Al", "N", "Al", "N", "Al", "N", "Al", "N", "Al", "N", "Al", "N", "Al", "N", "Al", "N", "Al", "N", "Al", "N", "Al", "N", "Al", "N", "Al", "N", "Al", "N", "Al", "N", "Al", "N", "Al", "N", "Al", "N", "Al", "N", "Al", "N", "Al", "N", "Al", "N", "Al", "N", "Al", "N", "Al", "N", "Al", "N", "Al", "N", "Al", "N", "Al", "N", "Al", "Al", "Al", "Al", "N", "N", "N", "N", "N", "N", "Al", "Al", "N", "N", "Al", "Al", "Al", "Al", "N", "N", "N", "Al", "Al", "N", "N", "N", "N", "Al", "Al", "N", "Al", "Al", "Ta", "Ta", "Ni", "Ni", "Ni", "Ni", "Ni", "Ni", "Ni", "Ta", "Ta", "Ta", "Ni", "Ni", "Ni", "Ni", "Ni", "Ni", "Ta", "Ta", "Ta", "Ni", "Ni", "Ni", "Ni", "Ni", "Ni", "Ta", "Ta", "Ta", "Ni", "Ni", "Ni", "Ni", "Ni", "Ni", "Ta", "Ta", "Ta", "Ni", "Ni", "Ni", "Ni", "Ni", "Ni"], "cartesian_positions_angstrom": [[-6.043, -3.482, -15.63], [-2.864, -0.184, -15.617], [-2.862, -6.764, -15.427], [-8.505, -9.187, -15.077], [-2.127, -2.598, -15.027], [-5.294, -5.859, -14.922], [-4.684, -1.665, -14.55], [-4.716, -8.337, -14.331], [-7.643, -4.99, -14.12], [-3.854, -4.016, -13.832], [-0.617, -0.835, -13.631], [-6.872, -9.633, -13.364], [-6.657, -7.23, -13.262], [-6.202, -3.187, -13.124], [-3.769, -6.32, -13.053], [-2.735, -8.381, -12.872], [-2.917, -1.895, -12.899], [-6.245, -1.84, -11.347], [-6.205, -4.913, -11.319], [-6.25, -6.835, -11.294], [-3.119, -6.91, -11.261], [-3.076, -4.985, -11.161], [-3.094, 0.021, -11.107], [-6.158, 0.035, -11.06], [-3.101, -1.832, -11.06], [-4.69, -2.468, -10.38], [-4.682, -7.448, -10.357], [-4.662, -4.373, -10.343], [-1.526, -4.376, -10.338], [-1.531, -2.471, -10.346], [-7.78, -7.452, -10.319], [-4.65, -9.32, -10.27], [-7.729, -9.325, -10.206], [-4.671, -6.853, -8.566], [-4.68, -1.901, -8.55], [-7.77, -6.849, -8.549], [-4.666, -4.957, -8.517], [-7.754, -4.957, -8.512], [-1.536, -1.894, -8.537], [-1.552, 0.002, -8.47], [-4.65, -0.011, -8.439], [-3.106, -4.376, -7.643], [-6.211, -4.376, -7.627], [-3.108, -2.478, -7.644], [-3.107, -9.339, -7.605], [-3.115, -7.44, -7.631], [-6.215, -7.444, -7.626], [-6.205, -9.345, -7.596], [-6.212, -2.479, -7.617], [-3.106, -4.956, -5.829], [-3.108, -6.855, -5.843], [-6.211, -4.96, -5.822], [-6.212, -6.857, -5.84], [-3.107, -9.935, -5.811], [-6.211, -1.886, -5.833], [-6.209, -9.94, -5.807], [-3.107, -1.891, -5.847], [-4.659, -7.446, -4.931], [-4.659, -9.345, -4.931], [-7.765, -7.446, -4.931], [-7.765, -9.345, -4.931], [-1.553, -2.472, -4.931], [-1.553, -4.371, -4.931], [-4.659, -2.472, -4.931], [-4.659, -4.371, -4.931], [-1.553, -4.959, -3.138], [-7.765, -6.858, -3.138], [-4.659, -4.959, -3.138], [-4.659, -6.858, -3.138], [-7.765, -9.932, -3.138], [-4.659, -1.885, -3.138], [-4.659, -9.932, -3.138], [-1.553, -1.885, -3.138], [-3.106, -7.446, -2.242], [-3.106, -9.345, -2.242], [-6.212, -7.446, -2.242], [-6.212, -9.345, -2.242], [-6.212, -2.472, -2.242], [-6.212, -4.371, -2.242], [-3.106, -2.472, -2.242], [-3.106, -4.371, -2.242], [-6.212, -4.959, -0.448], [-6.212, -6.858, -0.448], [-3.106, -4.959, -0.448], [-3.106, -6.858, -0.448], [-6.212, -9.932, -0.448], [-3.106, -1.885, -0.448], [-3.106, -9.932, -0.448], [-6.212, -1.885, -0.448], [-7.765, -7.446, 0.448], [-7.765, -9.345, 0.448], [-4.659, -7.446, 0.448], [-4.659, -9.345, 0.448], [-4.659, -2.472, 0.448], [-4.659, -4.371, 0.448], [-1.553, -2.472, 0.448], [-1.553, -4.371, 0.448], [-4.659, -4.959, 2.242], [-4.659, -6.858, 2.242], [-1.553, -4.959, 2.242], [-7.765, -6.858, 2.242], [-4.659, -9.932, 2.242], [-1.553, -1.885, 2.242], [-7.765, -9.932, 2.242], [-4.659, -1.885, 2.242], [-6.212, -7.446, 3.138], [-6.212, -9.345, 3.138], [-3.106, -7.446, 3.138], [-3.106, -9.345, 3.138], [-3.106, -2.472, 3.138], [-3.106, -4.371, 3.138], [-6.212, -2.472, 3.138], [-6.212, -4.371, 3.138], [-3.106, -4.959, 4.931], [-3.106, -6.858, 4.931], [-6.212, -4.959, 4.931], [-6.212, -6.858, 4.931], [-3.106, -9.932, 4.931], [-6.212, -1.885, 4.931], [-6.212, -9.932, 4.931], [-3.106, -1.885, 4.931], [-4.659, -7.448, 5.825], [-4.66, -9.347, 5.836], [-7.764, -7.442, 5.826], [-7.761, -9.34, 5.827], [-1.553, -2.47, 5.832], [-1.552, -4.37, 5.836], [-4.658, -2.472, 5.822], [-4.664, -4.37, 5.828], [-4.676, -4.962, 7.606], [-4.638, 0.015, 7.605], [-7.769, -4.956, 7.621], [-1.547, 0.01, 7.622], [-4.656, -1.882, 7.621], [-4.66, -6.861, 7.628], [-7.765, -6.856, 7.633], [-1.55, -1.89, 7.645], [-3.128, -4.359, 8.496], [-3.085, -9.35, 8.497], [-3.106, -7.457, 8.511], [-6.196, -2.484, 8.515], [-6.2, -9.349, 8.539], [-6.217, -4.376, 8.542], [-6.211, -7.45, 8.52], [-3.117, -2.459, 8.528], [-3.187, -4.971, 10.238], [-6.11, 0.003, 10.253], [-3.123, -6.843, 10.324], [-6.207, -6.835, 10.324], [-6.166, -1.894, 10.33], [-6.222, -4.954, 10.344], [-3.098, 0.026, 10.348], [-3.133, -1.863, 10.346], [-1.637, -4.327, 11.122], [-4.569, -9.342, 11.144], [-7.738, -9.253, 11.162], [-1.546, -2.398, 11.184], [-7.754, -7.382, 11.223], [-4.668, -4.414, 11.248], [-4.678, -7.39, 11.268], [-4.656, -2.507, 11.358], [-2.218, -4.549, 13.012], [-4.079, -9.708, 13.041], [-4.657, -5.334, 13.067], [-7.84, -9.01, 13.09], [-1.595, -2.066, 13.54], [-7.15, -6.44, 13.619], [-5.53, -1.422, 13.678], [-5.534, -7.991, 13.734], [-3.864, -3.003, 13.809], [-3.192, -7.146, 14.43], [-6.151, -3.829, 14.532], [-3.296, -0.539, 14.558], [-8.616, -9.497, 15.298], [-5.377, -6.224, 15.323], [-2.22, -3.148, 15.491], [-7.831, -5.506, 15.808], [-4.726, -8.797, 15.867], [-4.718, -2.11, 15.952], [-4.003, -4.562, 16.444], [-0.938, -1.239, 16.381], [-7.1, -7.87, 16.371], [-3.31, -7.032, 17.032], [-6.446, -3.712, 17.076], [-3.296, -0.348, 17.128], [-5.7, -6.159, 17.768], [-2.604, -2.796, 17.815], [-8.815, -9.474, 17.722], [-1.861, -5.321, 18.39], [-4.969, -1.98, 18.395], [-4.931, -8.596, 18.406], [-7.325, -7.769, 18.959], [-4.25, -4.441, 18.968], [-1.105, -1.117, 18.985], [-3.452, -6.891, 19.736], [-6.606, -3.647, 19.625], [-3.436, -0.283, 19.674], [-5.835, -6.113, 20.319], [-2.722, -2.768, 20.272], [-8.906, -9.38, 20.273], [-5.018, -8.544, 20.986], [-1.937, -5.271, 21.04], [-5.071, -1.96, 20.852], [-7.419, -7.707, 21.641], [-4.327, -4.415, 21.527], [-1.205, -1.073, 21.572]]}, "structure_relaxed_in_r2scan": {"lattice_angstrom": [[-6.212, 0.0, 0.0], [-3.106, -9.947, 0.0], [-0.638, -0.219, 37.842]], "species": ["Ta", "Ta", "Ta", "Ni", "Ni", "Ni", "Ni", "Ni", "Ni", "Ta", "Ta", "Ni", "Ta", "Ni", "Ni", "Ni", "Ni", "N", "Al", "N", "N", "Al", "Al", "Al", "N", "Al", "Al", "N", "N", "Al", "Al", "N", "N", "N", "N", "N", "Al", "Al", "N", "Al", "Al", "N", "N", "Al", "N", "Al", "Al", "N", "Al", "Al", "N", "Al", "N", "Al", "N", "Al", "N", "Al", "N", "Al", "N", "Al", "N", "Al", "N", "Al", "N", "Al", "N", "Al", "N", "Al", "N", "Al", "N", "Al", "N", "Al", "N", "Al", "N", "Al", "N", "Al", "N", "Al", "N", "Al", "N", "Al", "N", "Al", "N", "Al", "N", "Al", "N", "Al", "N", "Al", "N", "Al", "N", "Al", "N", "Al", "N", "Al", "N", "Al", "N", "Al", "N", "Al", "N", "Al", "N", "Al", "N", "Al", "N", "Al", "N", "Al", "N", "Al", "N", "Al", "N", "Al", "Al", "Al", "Al", "N", "N", "N", "N", "N", "N", "Al", "Al", "N", "N", "Al", "Al", "Al", "Al", "N", "N", "N", "Al", "Al", "N", "N", "N", "N", "Al", "Al", "N", "Al", "Al", "Ta", "Ta", "Ni", "Ni", "Ni", "Ni", "Ni", "Ni", "Ni", "Ta", "Ta", "Ta", "Ni", "Ni", "Ni", "Ni", "Ni", "Ni", "Ta", "Ta", "Ta", "Ni", "Ni", "Ni", "Ni", "Ni", "Ni", "Ta", "Ta", "Ta", "Ni", "Ni", "Ni", "Ni", "Ni", "Ni", "Ta", "Ta", "Ta", "Ni", "Ni", "Ni", "Ni", "Ni", "Ni"], "cartesian_positions_angstrom": [[-6.026, -3.372, -15.673], [-2.844, -0.052, -15.656], [-2.844, -6.68, -15.528], [-8.458, -9.143, -15.116], [-2.116, -2.499, -15.099], [-5.226, -5.758, -14.862], [-4.618, -1.629, -14.575], [-4.708, -8.24, -14.383], [-7.557, -4.934, -14.307], [-3.734, -3.961, -13.854], [-0.576, -0.826, -13.708], [-6.864, -9.54, -13.385], [-6.738, -7.168, -13.306], [-6.022, -3.2, -13.123], [-3.184, -6.206, -13.118], [-2.807, -8.438, -12.906], [-2.851, -1.775, -12.942], [-6.23, -1.872, -11.333], [-6.218, -4.898, -11.312], [-6.273, -6.823, -11.328], [-3.126, -6.897, -11.232], [-3.088, -4.972, -11.135], [-3.102, 0.023, -11.139], [-6.17, 0.021, -11.101], [-3.094, -1.849, -11.088], [-4.682, -2.469, -10.389], [-4.696, -7.448, -10.396], [-4.676, -4.374, -10.321], [-1.53, -4.368, -10.312], [-1.526, -2.471, -10.356], [-7.792, -7.456, -10.333], [-4.66, -9.325, -10.266], [-7.739, -9.332, -10.204], [-4.679, -6.861, -8.566], [-4.674, -1.903, -8.541], [-7.768, -6.854, -8.538], [-4.674, -4.965, -8.524], [-7.755, -4.962, -8.518], [-1.538, -1.893, -8.53], [-1.557, 0.005, -8.491], [-4.654, -0.01, -8.459], [-3.109, -4.38, -7.636], [-6.213, -4.376, -7.615], [-3.107, -2.48, -7.65], [-3.11, -9.344, -7.603], [-3.119, -7.445, -7.646], [-6.217, -7.45, -7.634], [-6.208, -9.35, -7.592], [-6.212, -2.48, -7.624], [-3.107, -4.959, -5.836], [-3.109, -6.858, -5.84], [-6.212, -4.962, -5.827], [-6.212, -6.859, -5.834], [-3.108, -9.934, -5.82], [-6.211, -1.885, -5.827], [-6.21, -9.94, -5.816], [-3.107, -1.892, -5.839], [-4.659, -7.446, -4.931], [-4.659, -9.345, -4.931], [-7.765, -7.446, -4.931], [-7.765, -9.345, -4.931], [-1.553, -2.472, -4.931], [-1.553, -4.371, -4.931], [-4.659, -2.472, -4.931], [-4.659, -4.371, -4.931], [-1.553, -4.959, -3.138], [-7.765, -6.858, -3.138], [-4.659, -4.959, -3.138], [-4.659, -6.858, -3.138], [-7.765, -9.932, -3.138], [-4.659, -1.885, -3.138], [-4.659, -9.932, -3.138], [-1.553, -1.885, -3.138], [-3.106, -7.446, -2.242], [-3.106, -9.345, -2.242], [-6.212, -7.446, -2.242], [-6.212, -9.345, -2.242], [-6.212, -2.472, -2.242], [-6.212, -4.371, -2.242], [-3.106, -2.472, -2.242], [-3.106, -4.371, -2.242], [-6.212, -4.959, -0.448], [-6.212, -6.858, -0.448], [-3.106, -4.959, -0.448], [-3.106, -6.858, -0.448], [-6.212, -9.932, -0.448], [-3.106, -1.885, -0.448], [-3.106, -9.932, -0.448], [-6.212, -1.885, -0.448], [-7.765, -7.446, 0.448], [-7.765, -9.345, 0.448], [-4.659, -7.446, 0.448], [-4.659, -9.345, 0.448], [-4.659, -2.472, 0.448], [-4.659, -4.371, 0.448], [-1.553, -2.472, 0.448], [-1.553, -4.371, 0.448], [-4.659, -4.959, 2.242], [-4.659, -6.858, 2.242], [-1.553, -4.959, 2.242], [-7.765, -6.858, 2.242], [-4.659, -9.932, 2.242], [-1.553, -1.885, 2.242], [-7.765, -9.932, 2.242], [-4.659, -1.885, 2.242], [-6.212, -7.446, 3.138], [-6.212, -9.345, 3.138], [-3.106, -7.446, 3.138], [-3.106, -9.345, 3.138], [-3.106, -2.472, 3.138], [-3.106, -4.371, 3.138], [-6.212, -2.472, 3.138], [-6.212, -4.371, 3.138], [-3.106, -4.959, 4.931], [-3.106, -6.858, 4.931], [-6.212, -4.959, 4.931], [-6.212, -6.858, 4.931], [-3.106, -9.932, 4.931], [-6.212, -1.885, 4.931], [-6.212, -9.932, 4.931], [-3.106, -1.885, 4.931], [-4.66, -7.449, 5.831], [-4.66, -9.348, 5.83], [-7.765, -7.444, 5.833], [-7.761, -9.342, 5.823], [-1.553, -2.471, 5.84], [-1.553, -4.37, 5.83], [-4.659, -2.473, 5.83], [-4.663, -4.371, 5.824], [-4.681, -4.96, 7.616], [-4.646, 0.016, 7.614], [-7.774, -4.955, 7.628], [-1.554, 0.011, 7.629], [-4.663, -1.881, 7.618], [-4.666, -6.859, 7.62], [-7.773, -6.855, 7.626], [-1.555, -1.888, 7.641], [-3.13, -4.355, 8.491], [-3.094, -9.348, 8.492], [-3.114, -7.454, 8.522], [-6.202, -2.48, 8.535], [-6.207, -9.344, 8.531], [-6.224, -4.372, 8.535], [-6.218, -7.446, 8.527], [-3.124, -2.456, 8.541], [-3.196, -4.966, 10.249], [-6.124, 0.002, 10.266], [-3.134, -6.836, 10.306], [-6.218, -6.826, 10.306], [-6.173, -1.895, 10.336], [-6.235, -4.945, 10.354], [-3.115, 0.031, 10.356], [-3.146, -1.857, 10.339], [-1.647, -4.33, 11.139], [-4.583, -9.338, 11.133], [-7.757, -9.246, 11.151], [-1.562, -2.393, 11.205], [-7.77, -7.372, 11.222], [-4.681, -4.402, 11.227], [-4.686, -7.38, 11.27], [-4.655, -2.504, 11.377], [-2.253, -4.536, 13.04], [-4.127, -9.645, 13.057], [-4.671, -5.284, 13.086], [-7.888, -8.959, 13.098], [-1.648, -2.009, 13.542], [-7.248, -6.485, 13.601], [-5.613, -1.363, 13.78], [-5.53, -7.9, 13.687], [-3.894, -2.941, 13.814], [-3.239, -7.092, 14.452], [-6.179, -3.769, 14.526], [-3.351, -0.483, 14.575], [-8.689, -9.367, 15.305], [-5.459, -6.152, 15.329], [-2.237, -3.111, 15.494], [-7.876, -5.457, 15.782], [-4.799, -8.726, 15.85], [-4.719, -2.09, 15.963], [-4.004, -4.554, 16.414], [-0.911, -1.199, 16.359], [-7.107, -7.84, 16.428], [-3.283, -7.07, 17.02], [-6.43, -3.708, 17.049], [-3.258, -0.368, 17.106], [-5.637, -6.182, 17.798], [-2.559, -2.782, 17.808], [-8.734, -9.505, 17.748], [-1.804, -5.348, 18.365], [-4.918, -2.018, 18.402], [-4.881, -8.643, 18.401], [-7.258, -7.79, 18.997], [-4.151, -4.498, 18.956], [-1.024, -1.15, 18.976], [-3.401, -6.944, 19.673], [-6.498, -3.709, 19.619], [-3.363, -0.336, 19.655], [-5.761, -6.152, 20.351], [-2.634, -2.813, 20.253], [-8.823, -9.407, 20.284], [-4.957, -8.592, 20.962], [-1.888, -5.313, 20.942], [-4.978, -1.987, 20.871], [-7.324, -7.72, 21.712], [-4.247, -4.456, 21.533], [-1.124, -1.136, 21.547]]}}, {"contact_face": "(001)", "contact_strains_percent": [5.4, -1.2], "area_angstrom2": 61.8, "formula": "Al72N72Ni48Ta24", "electron_barrier_eV": 3.23, "hole_barrier_eV": 2.38, "interface_energy_J_per_m2": 2.75, "k_mesh": [4, 4, 1], "largest_force_eV_per_angstrom": 0.094, "relaxation_settled": true, "thickest_mixed_layer_angstrom": 0.0, "contact_atoms": 72, "contact_atoms_over_3.6_angstrom_from_the_semiconductors": 56, "structure_from_the_learned_potential": {"lattice_angstrom": [[6.212, 0.0, 0.0], [0.0, 9.947, 0.0], [3.099, 2.46, 40.383]], "species": ["Ni", "Ni", "Ni", "Ni", "Ni", "Ni", "Ta", "Ta", "Ta", "Ta", "Ta", "Ta", "Ni", "Ni", "Ni", "Ni", "Ni", "Ni", "N", "N", "N", "N", "Al", "Al", "Al", "Al", "Al", "Al", "N", "N", "N", "N", "Al", "Al", "N", "N", "Al", "Al", "Al", "Al", "N", "N", "Al", "Al", "N", "N", "N", "N", "Al", "Al", "Al", "N", "Al", "N", "Al", "N", "Al", "N", "Al", "N", "Al", "N", "Al", "N", "Al", "N", "Al", "N", "Al", "N", "Al", "N", "Al", "N", "Al", "N", "Al", "N", "Al", "N", "Al", "N", "Al", "N", "Al", "N", "Al", "N", "Al", "N", "Al", "N", "Al", "N", "Al", "N", "Al", "N", "Al", "N", "Al", "N", "Al", "N", "Al", "N", "Al", "N", "Al", "N", "Al", "N", "Al", "N", "Al", "N", "Al", "N", "Al", "N", "Al", "N", "Al", "N", "Al", "N", "Al", "N", "Al", "N", "Al", "Al", "N", "N", "Al", "Al", "N", "N", "N", "Al", "N", "Al", "Al", "Al", "N", "N", "Al", "Al", "N", "N", "N", "N", "Al", "Al", "Al", "Al", "N", "N", "Al", "Al", "N", "N", "Ni", "Ni", "Ni", "Ni", "Ni", "Ni", "Ta", "Ta", "Ta", "Ta", "Ta", "Ta", "Ni", "Ni", "Ni", "Ni", "Ni", "Ni", "Ni", "Ni", "Ni", "Ni", "Ni", "Ni", "Ta", "Ta", "Ta", "Ta", "Ta", "Ta", "Ni", "Ni", "Ni", "Ni", "Ni", "Ni", "Ni", "Ni", "Ni", "Ni", "Ni", "Ni", "Ta", "Ta", "Ta", "Ta", "Ta", "Ta", "Ni", "Ni", "Ni", "Ni", "Ni", "Ni"], "cartesian_positions_angstrom": [[6.205, 0.631, -15.829], [3.103, 0.631, -15.829], [3.104, 4.074, -15.608], [-0.004, 4.074, -15.608], [-0.002, 7.222, -15.554], [3.103, 7.222, -15.554], [1.548, 2.284, -14.548], [4.654, 2.284, -14.546], [1.549, 8.994, -14.409], [4.655, 8.994, -14.408], [4.657, 5.615, -14.207], [1.551, 5.614, -14.207], [-0.003, 0.716, -13.372], [3.102, 0.715, -13.372], [3.102, 3.591, -13.095], [-0.002, 3.591, -13.095], [-0.004, 7.465, -13.008], [3.101, 7.465, -13.008], [3.104, 3.184, -11.22], [-0.002, 3.184, -11.22], [3.105, 8.008, -11.152], [6.211, 8.008, -11.152], [-0.003, 5.06, -11.146], [3.103, 5.06, -11.146], [3.104, 9.879, -11.142], [-0.001, 9.879, -11.142], [1.552, 2.515, -10.403], [4.657, 2.515, -10.403], [4.657, 0.603, -10.315], [1.552, 0.603, -10.314], [4.656, 5.601, -10.286], [1.55, 5.6, -10.286], [4.658, 7.465, -10.286], [1.552, 7.465, -10.286], [1.552, 3.074, -8.565], [4.658, 3.074, -8.565], [4.658, 4.965, -8.494], [1.552, 4.965, -8.494], [4.658, 9.969, -8.492], [1.552, 9.969, -8.492], [1.552, 8.073, -8.508], [4.658, 8.073, -8.508], [6.211, 2.501, -7.643], [3.105, 2.501, -7.643], [-0.001, 5.572, -7.621], [3.104, 5.572, -7.621], [3.105, 0.605, -7.62], [-0.001, 0.605, -7.62], [-0.001, 7.475, -7.61], [3.105, 7.475, -7.61], [3.106, 0.015, -5.82], [3.106, 8.063, -5.827], [3.106, 4.984, -5.821], [3.106, 3.086, -5.844], [6.212, 0.015, -5.82], [6.212, 8.063, -5.827], [6.212, 4.984, -5.821], [6.212, 3.086, -5.844], [1.553, 7.475, -4.931], [1.553, 5.576, -4.931], [1.553, 2.501, -4.931], [1.553, 0.602, -4.931], [4.659, 7.475, -4.931], [4.659, 5.576, -4.931], [4.659, 2.501, -4.931], [4.659, 0.602, -4.931], [4.659, 0.014, -3.138], [4.659, 8.062, -3.138], [4.659, 4.988, -3.138], [4.659, 3.089, -3.138], [1.553, 0.014, -3.138], [1.553, 8.062, -3.138], [1.553, 4.988, -3.138], [1.553, 3.089, -3.138], [3.106, 7.475, -2.242], [3.106, 5.576, -2.242], [3.106, 2.501, -2.242], [3.106, 0.602, -2.242], [6.212, 7.475, -2.242], [6.212, 5.576, -2.242], [6.212, 2.501, -2.242], [6.212, 0.602, -2.242], [6.212, 0.014, -0.448], [6.212, 8.062, -0.448], [6.212, 4.988, -0.448], [6.212, 3.089, -0.448], [3.106, 0.014, -0.448], [3.106, 8.062, -0.448], [3.106, 4.988, -0.448], [3.106, 3.089, -0.448], [4.659, 7.475, 0.448], [4.659, 5.576, 0.448], [4.659, 2.501, 0.448], [4.659, 0.602, 0.448], [1.553, 7.475, 0.448], [1.553, 5.576, 0.448], [1.553, 2.501, 0.448], [1.553, 0.602, 0.448], [1.553, 0.014, 2.242], [1.553, 8.062, 2.242], [1.553, 4.988, 2.242], [1.553, 3.089, 2.242], [4.659, 0.014, 2.242], [4.659, 8.062, 2.242], [4.659, 4.988, 2.242], [4.659, 3.089, 2.242], [6.212, 7.475, 3.138], [6.212, 5.576, 3.138], [6.212, 2.501, 3.138], [6.212, 0.602, 3.138], [3.106, 7.475, 3.138], [3.106, 5.576, 3.138], [3.106, 2.501, 3.138], [3.106, 0.602, 3.138], [3.106, 0.014, 4.931], [3.106, 8.062, 4.931], [3.106, 4.988, 4.931], [3.106, 3.089, 4.931], [6.212, 0.014, 4.931], [6.212, 8.062, 4.931], [6.212, 4.988, 4.931], [6.212, 3.089, 4.931], [1.553, 7.476, 5.82], [1.553, 5.577, 5.827], [1.553, 2.498, 5.821], [1.553, 0.601, 5.843], [4.659, 7.476, 5.82], [4.658, 5.577, 5.827], [4.659, 2.498, 5.821], [4.658, 0.601, 5.843], [1.554, 4.99, 7.611], [4.66, 4.99, 7.611], [4.66, 8.067, 7.618], [1.554, 8.067, 7.618], [1.554, 9.964, 7.642], [4.66, 9.964, 7.642], [4.66, 3.086, 7.622], [1.554, 3.086, 7.622], [3.106, 5.588, 8.508], [3.107, 7.484, 8.49], [6.212, 5.588, 8.508], [0.001, 7.485, 8.49], [3.107, 2.481, 8.496], [0.001, 2.481, 8.496], [3.106, 0.59, 8.564], [6.212, 0.59, 8.564], [3.108, 4.981, 10.287], [0.002, 4.981, 10.287], [6.214, 3.117, 10.289], [3.108, 3.117, 10.289], [3.109, 8.067, 10.311], [0.003, 8.067, 10.312], [3.108, 9.978, 10.401], [6.214, 9.978, 10.401], [1.556, 7.397, 11.135], [4.662, 7.397, 11.135], [4.66, 5.526, 11.154], [1.554, 5.526, 11.154], [4.66, 2.578, 11.15], [1.554, 2.578, 11.15], [4.66, 0.7, 11.216], [1.554, 0.7, 11.216], [4.655, 4.976, 13.01], [1.55, 4.976, 13.01], [4.657, 1.091, 13.093], [1.552, 1.091, 13.093], [4.655, 8.154, 13.376], [1.551, 8.154, 13.376], [6.206, 3.109, 14.202], [3.1, 3.11, 14.202], [6.207, 6.487, 14.416], [3.101, 6.486, 14.417], [6.207, 9.724, 14.542], [3.101, 9.724, 14.543], [4.656, 4.71, 15.554], [1.546, 4.71, 15.554], [1.548, 1.566, 15.605], [4.652, 1.566, 15.605], [4.652, 8.073, 15.832], [1.543, 8.073, 15.832], [3.099, 9.801, 17.022], [3.099, 6.376, 16.964], [3.099, 3.142, 16.881], [6.204, 9.803, 17.022], [6.205, 6.376, 16.965], [6.205, 3.139, 16.882], [1.546, 1.485, 18.244], [1.546, 8.086, 18.313], [1.546, 4.767, 18.215], [4.652, 1.485, 18.244], [4.652, 8.086, 18.313], [4.652, 4.767, 18.215], [3.098, 9.76, 19.562], [3.098, 6.426, 19.539], [3.098, 3.125, 19.493], [6.204, 9.761, 19.562], [6.204, 6.426, 19.539], [6.204, 3.125, 19.493], [1.544, 1.452, 20.844], [1.544, 8.1, 20.89], [1.544, 4.786, 20.82], [4.65, 1.452, 20.844], [4.65, 8.1, 20.89], [4.65, 4.786, 20.82], [6.204, 3.109, 22.07], [6.203, 9.739, 22.168], [6.203, 6.456, 22.137], [3.098, 3.109, 22.07], [3.098, 9.739, 22.168], [3.097, 6.456, 22.137], [1.544, 1.397, 23.42], [1.544, 8.11, 23.501], [1.544, 4.82, 23.358], [4.65, 1.399, 23.42], [4.65, 8.109, 23.501], [4.65, 4.819, 23.358]]}, "structure_relaxed_in_r2scan": {"lattice_angstrom": [[6.212, 0.0, 0.0], [0.0, 9.947, 0.0], [3.101, 2.51, 40.366]], "species": ["Ni", "Ni", "Ni", "Ni", "Ni", "Ni", "Ta", "Ta", "Ta", "Ta", "Ta", "Ta", "Ni", "Ni", "Ni", "Ni", "Ni", "Ni", "N", "N", "N", "N", "Al", "Al", "Al", "Al", "Al", "Al", "N", "N", "N", "N", "Al", "Al", "N", "N", "Al", "Al", "Al", "Al", "N", "N", "Al", "Al", "N", "N", "N", "N", "Al", "Al", "Al", "N", "Al", "N", "Al", "N", "Al", "N", "Al", "N", "Al", "N", "Al", "N", "Al", "N", "Al", "N", "Al", "N", "Al", "N", "Al", "N", "Al", "N", "Al", "N", "Al", "N", "Al", "N", "Al", "N", "Al", "N", "Al", "N", "Al", "N", "Al", "N", "Al", "N", "Al", "N", "Al", "N", "Al", "N", "Al", "N", "Al", "N", "Al", "N", "Al", "N", "Al", "N", "Al", "N", "Al", "N", "Al", "N", "Al", "N", "Al", "N", "Al", "N", "Al", "N", "Al", "N", "Al", "N", "Al", "N", "Al", "Al", "N", "N", "Al", "Al", "N", "N", "N", "Al", "N", "Al", "Al", "Al", "N", "N", "Al", "Al", "N", "N", "N", "N", "Al", "Al", "Al", "Al", "N", "N", "Al", "Al", "N", "N", "Ni", "Ni", "Ni", "Ni", "Ni", "Ni", "Ta", "Ta", "Ta", "Ta", "Ta", "Ta", "Ni", "Ni", "Ni", "Ni", "Ni", "Ni", "Ni", "Ni", "Ni", "Ni", "Ni", "Ni", "Ta", "Ta", "Ta", "Ta", "Ta", "Ta", "Ni", "Ni", "Ni", "Ni", "Ni", "Ni", "Ni", "Ni", "Ni", "Ni", "Ni", "Ni", "Ta", "Ta", "Ta", "Ta", "Ta", "Ta", "Ni", "Ni", "Ni", "Ni", "Ni", "Ni"], "cartesian_positions_angstrom": [[6.21, 0.548, -15.842], [3.104, 0.548, -15.842], [3.104, 4.043, -15.596], [-0.002, 4.043, -15.596], [-0.002, 7.146, -15.537], [3.104, 7.146, -15.537], [1.551, 2.222, -14.579], [4.657, 2.222, -14.579], [1.551, 8.937, -14.424], [4.657, 8.937, -14.424], [4.657, 5.562, -14.215], [1.551, 5.562, -14.215], [-0.002, 0.684, -13.404], [3.104, 0.684, -13.404], [3.104, 3.538, -13.091], [-0.001, 3.538, -13.091], [-0.001, 7.414, -12.981], [3.105, 7.414, -12.981], [3.106, 3.199, -11.202], [-0.0, 3.199, -11.202], [3.106, 8.038, -11.148], [6.212, 8.038, -11.148], [-0.0, 5.081, -11.177], [3.106, 5.081, -11.177], [3.106, 9.909, -11.173], [-0.0, 9.909, -11.173], [1.553, 2.52, -10.401], [4.659, 2.52, -10.401], [4.659, 0.614, -10.303], [1.553, 0.614, -10.303], [4.659, 5.616, -10.286], [1.553, 5.616, -10.286], [4.659, 7.484, -10.296], [1.553, 7.484, -10.296], [1.553, 3.084, -8.556], [4.659, 3.084, -8.556], [4.659, 4.975, -8.513], [1.553, 4.975, -8.513], [4.659, 9.976, -8.506], [1.553, 9.976, -8.506], [1.553, 8.078, -8.502], [4.659, 8.078, -8.502], [6.212, 2.506, -7.647], [3.106, 2.506, -7.647], [-0.0, 5.576, -7.62], [3.106, 5.576, -7.62], [3.106, 0.61, -7.614], [-0.0, 0.61, -7.614], [-0.0, 7.478, -7.618], [3.106, 7.478, -7.618], [3.106, 0.017, -5.827], [3.106, 8.064, -5.824], [3.106, 4.985, -5.829], [3.106, 3.088, -5.838], [6.212, 0.017, -5.827], [6.212, 8.064, -5.824], [6.212, 4.985, -5.829], [6.212, 3.088, -5.838], [1.553, 7.475, -4.931], [1.553, 5.576, -4.931], [1.553, 2.501, -4.931], [1.553, 0.602, -4.931], [4.659, 7.475, -4.931], [4.659, 5.576, -4.931], [4.659, 2.501, -4.931], [4.659, 0.602, -4.931], [4.659, 0.014, -3.138], [4.659, 8.062, -3.138], [4.659, 4.988, -3.138], [4.659, 3.089, -3.138], [1.553, 0.014, -3.138], [1.553, 8.062, -3.138], [1.553, 4.988, -3.138], [1.553, 3.089, -3.138], [3.106, 7.475, -2.242], [3.106, 5.576, -2.242], [3.106, 2.501, -2.242], [3.106, 0.602, -2.242], [6.212, 7.475, -2.242], [6.212, 5.576, -2.242], [6.212, 2.501, -2.242], [6.212, 0.602, -2.242], [6.212, 0.014, -0.448], [6.212, 8.062, -0.448], [6.212, 4.988, -0.448], [6.212, 3.089, -0.448], [3.106, 0.014, -0.448], [3.106, 8.062, -0.448], [3.106, 4.988, -0.448], [3.106, 3.089, -0.448], [4.659, 7.475, 0.448], [4.659, 5.576, 0.448], [4.659, 2.501, 0.448], [4.659, 0.602, 0.448], [1.553, 7.475, 0.448], [1.553, 5.576, 0.448], [1.553, 2.501, 0.448], [1.553, 0.602, 0.448], [1.553, 0.014, 2.242], [1.553, 8.062, 2.242], [1.553, 4.988, 2.242], [1.553, 3.089, 2.242], [4.659, 0.014, 2.242], [4.659, 8.062, 2.242], [4.659, 4.988, 2.242], [4.659, 3.089, 2.242], [6.212, 7.475, 3.138], [6.212, 5.576, 3.138], [6.212, 2.501, 3.138], [6.212, 0.602, 3.138], [3.106, 7.475, 3.138], [3.106, 5.576, 3.138], [3.106, 2.501, 3.138], [3.106, 0.602, 3.138], [3.106, 0.014, 4.931], [3.106, 8.062, 4.931], [3.106, 4.988, 4.931], [3.106, 3.089, 4.931], [6.212, 0.014, 4.931], [6.212, 8.062, 4.931], [6.212, 4.988, 4.931], [6.212, 3.089, 4.931], [1.553, 7.478, 5.828], [1.553, 5.578, 5.824], [1.553, 2.499, 5.829], [1.553, 0.602, 5.838], [4.659, 7.478, 5.828], [4.659, 5.578, 5.824], [4.659, 2.499, 5.829], [4.659, 0.602, 5.838], [1.553, 4.993, 7.618], [4.659, 4.993, 7.618], [4.659, 8.072, 7.615], [1.553, 8.072, 7.615], [1.553, 9.968, 7.648], [4.659, 9.968, 7.648], [4.659, 3.09, 7.621], [1.553, 3.09, 7.621], [3.106, 5.593, 8.502], [3.106, 7.491, 8.507], [6.212, 5.593, 8.502], [-0.0, 7.491, 8.507], [3.106, 2.49, 8.513], [-0.0, 2.49, 8.513], [3.106, 0.599, 8.557], [6.212, 0.599, 8.557], [3.105, 5.0, 10.296], [-0.001, 5.0, 10.296], [6.211, 3.132, 10.286], [3.105, 3.132, 10.286], [3.106, 8.077, 10.305], [-0.0, 8.077, 10.305], [3.105, 9.983, 10.403], [6.211, 9.983, 10.403], [1.553, 7.425, 11.175], [4.659, 7.425, 11.175], [4.658, 5.555, 11.148], [1.552, 5.555, 11.148], [4.658, 2.598, 11.177], [1.552, 2.598, 11.177], [4.658, 0.716, 11.204], [1.552, 0.716, 11.204], [4.655, 4.938, 12.983], [1.55, 4.938, 12.983], [4.655, 1.062, 13.093], [1.549, 1.062, 13.093], [4.654, 8.158, 13.404], [1.548, 8.158, 13.404], [6.206, 3.089, 14.217], [3.1, 3.089, 14.217], [6.206, 6.465, 14.424], [3.1, 6.465, 14.424], [6.206, 9.696, 14.581], [3.101, 9.696, 14.581], [4.654, 4.675, 15.538], [1.547, 4.675, 15.538], [1.547, 1.571, 15.597], [4.653, 1.571, 15.597], [4.653, 8.024, 15.842], [1.547, 8.024, 15.843], [3.1, 9.784, 17.015], [3.1, 6.339, 16.954], [3.1, 3.119, 16.875], [6.206, 9.784, 17.015], [6.206, 6.339, 16.954], [6.206, 3.118, 16.875], [1.547, 1.47, 18.237], [1.547, 8.065, 18.318], [1.547, 4.746, 18.212], [4.653, 1.47, 18.237], [4.653, 8.065, 18.317], [4.653, 4.746, 18.212], [3.1, 9.745, 19.565], [3.1, 6.409, 19.541], [3.1, 3.106, 19.494], [6.205, 9.745, 19.565], [6.206, 6.409, 19.541], [6.206, 3.106, 19.494], [1.546, 1.436, 20.827], [1.546, 8.08, 20.874], [1.546, 4.772, 20.802], [4.652, 1.436, 20.827], [4.652, 8.08, 20.874], [4.652, 4.772, 20.802], [6.205, 3.094, 22.05], [6.205, 9.723, 22.155], [6.205, 6.446, 22.131], [3.099, 3.094, 22.05], [3.099, 9.723, 22.155], [3.099, 6.446, 22.131], [1.546, 1.371, 23.413], [1.546, 8.098, 23.493], [1.546, 4.816, 23.353], [4.652, 1.371, 23.413], [4.652, 8.098, 23.493], [4.652, 4.815, 23.353]]}}], "notes_on_the_results": {"notes": ["the search could add or remove atoms at the chemical potentials given, as if from a reservoir, and the interface energy includes what that gained; had the two crystals been their only source, with pure elements left over, the same cells would give 2.75 J/m², or less if those elements reacted in turn"]}, "run_times": ["structure search with the learned potential PET-MAD, 3 runs (206 to 216 atoms): 611 to 766 s each on 16 vCPUs (Intel Xeon).", "r²SCAN relaxation in our DFT code, 3 runs (206 to 216 atoms): 303 to 621 s each on 16 vCPUs (AMD EPYC, Intel Xeon).", "r²SCAN single point in our DFT code (207 atoms): 3,521 s on 16 vCPUs (Intel Xeon).", "r²SCAN single point in our DFT code, 2 runs (206 to 216 atoms): 208 to 497 s each on 16 vCPUs (AMD EPYC, Intel Xeon)."]}